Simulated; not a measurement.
{"formula": "Mg3HgSe4", "space_group": "Pmn2_1", "property": "point defect", "of": {"defect": "interstitial H"}, "method": {"name": "HSE06 supercell at one k-point, with the atoms held where r²SCAN+rVV10 left them after a search in PBEsol, and corrected for its size", "program": "VASP 6.6.1, with our DFT code for the band gap and the permittivities, and pydefect 0.10.1 for the correction", "known_error": "Hydrogen's levels were 0.09 eV from measured ones on average in eight semiconductors."}, "notes": ["Charges from +1 to −1 were calculated, in a supercell of 48 atoms whose images lie 10.1 Å apart. There, at one mean-value k-point, away from Γ, VASP relaxed eleven defect structures with PBEsol, and then, with r²SCAN+rVV10, the best at each charge that the defect held. A relaxation stops, often at its first step in the second functional, once it is predicted to gain under 4 meV more in the first or 8 meV in the second, and that gain is counted. One that runs out of steps may have up to 50 meV left. The size correction (after Kumagai and Oba) uses a static permittivity of 8.5 to 9.2 by axis.", "Only its likeliest places were calculated, so a lower one may have been missed. Only the nearest neighbours are listed, so longer bonds may be left out.", "The remaining notes are on the crystal's structure and ground state.", "The gap in r²SCAN+rVV10 is typically 20 to 30% too narrow, by our tests."], "caution": "Some of these results are doubtful; see the notes after them.", "structure": {"cell": {"a": 8.466, "b": 7.33, "c": 6.896}, "sites": [["Mg", "2a", 0, 0.1674, 0], ["Mg", "4b", 0.2496, 0.3337, 0.4996], ["Hg", "2a", 0, 0.833, 0.5028], ["Se", "2a", 0, 0.1767, 0.372], ["Se", "2a", 0, 0.8342, 0.8905], ["Se", "4b", 0.2425, 0.3378, 0.8718]], "relaxed_in": "r²SCAN+rVV10", "starting_structure": "a calculated one from the Alexandria database"}, "values": {"host_band_gap_eV": 2.57, "stable_charges": null, "transition_levels": [{"charges": "+1/-1", "above_valence_band_eV": null, "below_conduction_band_eV": null}]}, "ground_state": {"method": "r²SCAN+rVV10", "program": "our DFT code", "energy_above_hull_meV_per_atom": 30, "magnetic_order": "none"}, "notes_on_the_results": {"notes": ["VASP then ran HSE06 on four of the defect's structures and on the perfect cell, with the atoms held. Those are the states that were stable in r²SCAN or might become so, and the hybrid hasn't tested any other charge. The valence-band top is the perfect cell's highest level, moved by r²SCAN's step from its k-point to the true top, and the gap of 2.6 eV is HSE06's by our DFT code. These values leave out spin–orbit coupling, which narrows the ground state's gap by 0.10 eV.", "As the Fermi level rises through the gap, the defect's charge seems to go from +1 to −1. (+1/−1) isn't settled: at a charge of 0, the study in r²SCAN, with self-interaction taken out, traps its electron, and the hybrid binds it less than that study does, and by under 0.6 eV if at all, on a structure from that study. Whatever that state's energy, the charges +1 and −1 cross 2.14 eV above the valence-band top and 0.43 eV below the conduction-band bottom, so the donor level is at least that deep. The charge of −1 may not be stable at all, since the state at a charge of 0 may lie lower.", "Counting from the valence-band top, the study from r²SCAN+rVV10's energies, in the same gap, has (+1/−1) at 2.02 eV.", "At a charge of +1, it has 1 Se at 1.50 Å, and one Hg atom has moved 0.9 Å away from it. At a charge of −1, it has 2 Mg at 1.90 Å.", "These further numbers aren't settled. A state at a charge of 0 isn't counted, since a carrier is bound less than in r²SCAN with its self-interaction taken out. If it is counted, then by HSE06's own states, at +1, 0 and −1, the metastable (+1/0) lies 0.05 eV below the conduction-band bottom.", "HSE06 often makes so wide a gap too narrow, by a few tenths of an eV or, in the widest, by over 2 eV, so levels may lie further from one edge or both than is given, and one just inside the true gap may be missed."]}, "run_times": {"this_property": ["Our DFT code, r²SCAN single point, 2 runs (16 atoms): 12 s (24 k-points) and 42 s (96 k-points) on 4 vCPUs (AMD EPYC).", "Our DFT code, r²SCAN single point with band energies (16 atoms, 24 k-points, bands at 54 k-points): 20 s on 16 vCPUs (AMD EPYC).", "Our DFT code, r²SCAN single point with band energies, 2 runs (16 atoms): 24 s (24 k-points, bands at 9 k-points) and 34 s (54 k-points, bands at 4 k-points) on 4 vCPUs (AMD EPYC).", "Our DFT code, HSE06 single point with band energies (16 atoms, 36 k-points, bands at 1 k-point): 3.1 min on 16 vCPUs (AMD EPYC).", "Our DFT code, r²SCAN DFPT Γ-point phonons, permittivity and Born charges with their ground state (16 atoms, 36 k-points, further k-points of its own for the field's response): 2.1 min on 16 vCPUs (AMD EPYC).", "pydefect, finite-size charge corrections, 17 runs: 2 to 3 s each on 4 vCPUs (AMD EPYC), summing to 43 s.", "Its runs, timed or not, include those on the perfect crystal, and the semilocal search for the defect's structures."]}}